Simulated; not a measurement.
{"formula": "ZnBeSi2N4", "space_group": "I-4", "property": "large polarons", "method": {"name": "r²SCAN, by Fröhlich's model and Feynman's solution of it, from the band masses, the Born charges and the vibrations at Γ", "program": "dft", "known_error": "In our tests on six simple semiconductors and halides, the electrons' coupling lay within 20% of the value that follows from measurements in five (listed by Devreese, arXiv:cond-mat/0004497) and was half of it in CuCl (whose measured phonon we took from memory), and holes, edges of d or f bands and compounds of Pb, Bi or Po weren't tested."}, "notes": ["Masses are in electron masses, at the polar phonons' energy from each band edge, and α is the Fröhlich coupling. The model leaves out short-range forces, which can trap a carrier whatever its α.", "Here k is in the reciprocal vectors of the cell that is given.", "The remaining notes are on the crystal's structure and ground state.", "The gap in r²SCAN is typically 20 to 30% too narrow, by our tests."], "values": {"electron_frohlich_coupling": 0.79, "electron_polaron_binding_meV": 89, "electron_polaron_mass_m_e": 0.51, "hole_frohlich_coupling": 2.16, "hole_polaron_binding_meV": 248, "hole_polaron_mass_m_e": null, "mean_longitudinal_polar_phonon_meV": 111}, "structure": {"cell": {"a": 4.24, "c": 8.256}, "sites": [["Zn", "2a", 0, 0, 0], ["Be", "2c", 0, 0.5, 0.25], ["Si", "2b", 0, 0, 0.5], ["Si", "2d", 0, 0.5, 0.75], ["N", "8g", 0.219, 0.2311, 0.6336]], "relaxed_in": "r²SCAN", "starting_structure": "a calculated one from the Open Quantum Materials Database"}, "ground_state": {"method": "r²SCAN", "program": "dft", "energy_above_hull_meV_per_atom": 51, "magnetic_order": "none"}, "notes_on_the_results": {"notes": ["ε∞ is 4.61 and ε₀ is 8.94, and 1/ε∞ − 1/ε₀, as a mean over directions, is 0.105. The longitudinal polar modes that screen most lie between 79 and 129 meV.", "Electrons, at Γ: the conductivity mass is 0.44, and α uses ⟨√m⟩² = 0.45. Summed over the polar modes, α is 0.79, and with a mean phonon of 111 meV the length √(ħ/2mω) is 8.7 Å. The polaron is bound by 88.8 meV, and its mass is 0.51.", "Holes, at the zone-boundary point k = (0.5, 0.5, 0): the conductivity mass is 3.3, and α uses ⟨√m⟩² = 3.4. Summed over the polar modes, α is 2.16, and with a mean phonon of 111 meV the length √(ħ/2mω) is 3.2 Å. The polaron is bound by 248 meV, and its mass is 5.8. With the band's anisotropy, the coupling adds to the polaron's mass, to first order, as α = 2.84 would in a round band. By direction and band, the masses run from about 0.80 to 22 or more, so one mass stands for them only roughly. So heavy a carrier, with so short a length, may really be a small polaron, which this model doesn't describe. Many carriers would lie further from the edge than the band was followed, so the conductivity mass and the polaron's mass are rough. Another valley at a point near k = (0.01, 0.35, 1), 0.12 eV further from the gap, is left out. By another interpolation of the bands, summed over the whole zone with any other valleys, the conductivity mass is about 2.8 instead, so the polaron's mass counts as no value.", "Each band within 0.12 eV of an edge is calculated out to 0.4 Å⁻¹ from it, and interpolated smoothly between the calculated directions. The conductivity mass is from the carriers' mean squared speed in those bands, by Boltzmann's weights. Their kT is set to two fifths of the phonons' energy, so that a parabolic band's current would be carried at that energy.", "For the coupling and the range of masses, a band is taken as a parabola in each direction, which understates α and the polaron's mass where it flattens further out. Where it doesn't reach the phonons' energy, the parabola is fitted where it comes nearest to that, and is rough. In the coupling, a split-off band counts by its Boltzmann factor at 300 K, or is left out if it's over 0.04 eV away and flat in some direction. A polaron's mass is the conductivity mass times the factor that Feynman's whole solution gives for the ellipsoid that best fits its band."]}, "run_times": {"this_property": ["r²SCAN DFPT Γ-point phonons, permittivity and Born charges with their ground state (8 atoms, 128 k-points, further k-points of its own for the field's response): 12 s on 16 vCPUs (AMD EPYC).", "r²SCAN single point with band energies, 5 runs (8 atoms, 128 k-points): from 6 s (bands at 15 k-points) to 9 s (bands at 49 k-points) on 4 vCPUs (AMD EPYC), summing to 37 s.", "Together these used 5.7 vCPU-minutes."]}}